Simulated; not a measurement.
{"reaction": "Sn(NEt2)4 → Sn(NHEt)(NEt2)3 + C2H4", "what": "Loss of an alkene from NEt2 in tetrakis(diethylamido)tin, in the gas", "ligands": {"NEt2": "diethylamido", "NHEt": "ethylamido"}, "about": "Each species is calculated as one uncharged molecule in vacuum, in its lowest form found, whatever its form in a real solid, liquid or vapour. Molecules are chosen to fill series, and some have never been made.", "series": ["Loss of an alkene from NEt2 in M(NEt2)4, in the gas", "Loss of an alkene from X in SnX4, in the gas", "Loss of an alkene from NEt2 in Sn(NEt2)Z3, in the gas"], "method": {"program": "The DFT code, in Gaussian basis sets, with all electrons and scalar relativity (X2C).", "structures": "Shapes, conformers and spins were searched with the learned potential OrbMol-v2. The lowest few of each spin were then relaxed in PBE0-D3(BJ), which also gave the harmonic vibrations. That used x2c-TZVPPall on C and H, and the energies' basis on other atoms.", "energies": "Single points on those structures, each with a search for lower electronic states, in x2c-TZVPPall (quadruple zeta from K on) with added diffuse functions, and with no counterpoise correction. Open shells are unrestricted, and so is a singlet where that lowers it. Each species has the spin that is lowest in ωB97M-V, which is the main method. ωB97M(2) is a double hybrid.", "thermal_terms": "An ideal gas at 1 bar, of rigid rotors with PBE0-D3(BJ)'s unscaled harmonic vibrations. The entropy of modes under about 100 cm⁻¹ is damped by Grimme's formula. Only one conformer counts, so entropies and free energies of floppy molecules are rough. All the methods share these terms, and the spin–orbit shift.", "charges_and_bond_orders": "Intrinsic charges and spin populations come from the DFT code's own form of intrinsic atomic orbitals, and bond orders are Wiberg–Mayer indices in similar orbitals.", "spin_orbit_coupling": "Its shift is that of self-consistent two-component PBE0, in a triple-zeta basis with spin–orbit core potentials on heavy atoms. A light degenerate radical has its first-order lowering instead, and a free F, Cl or Br atom has its hydride's shift plus that lowering (an atom's from the DFT code's built-in PBE atom)."}, "check_against_measurements": "This kind of step is unchecked, as the check had no such case. On 16 measured enthalpies of reductive elimination (of H2, CH4, SiH4 or a halogen, mostly from groups 13 and 14), ωB97M-V is off by a mean of 11 kJ/mol (3.7%), and passes the marks that were set beforehand.", "check_of_the_search": "Of 139 random reactions that were searched again, with 2.5 times the effort and other random starts, 0 of 263 species and 2 of 32 saddles came out over 4 kJ/mol lower. The largest fall in a barrier was 41 kJ/mol (13%). The reaction enthalpies moved by a mean of 0.1 kJ/mol (0.04%). That leaves out 1 whose repeat hadn't ended.", "products_less_reactants": {"enthalpy_at_298_K_kJ_per_mol": {"ωB97M-V": 75.7, "PBE0-D3(BJ)": 84.9, "r²SCAN-D4": 76.1, "ωB97M(2)": 74.8}, "agreement": "The 4 values agree on its sign. They span 10 kJ/mol, or 13% of ωB97M-V's.", "its_parts_kJ_per_mol": {"ωB97M-V electronic energy": 86.8, "spin–orbit shift": 0.0, "PBE0-D3(BJ) zero-point energy": -16.2, "heating to 298 K": 5.0}, "PBE0-D3(BJ)_entropy_at_298_K_J_per_mol_K": 188, "ωB97M-V_Gibbs_energy_at_1_bar_kJ_per_mol": {"298 K": 20, "500 K": -17, "700 K": -53}, "D3(BJ)_dispersion's_part_of_PBE0's_value_kJ_per_mol": 26.9}, "barrier": {"path": "One step, in the reactant's spin, in which a hydrogen moves from the alkyl group's second carbon to the ligand's donor atom, whose bond to that group breaks. No other mechanism was searched, and one may be faster.", "search": "It's the lowest found in 48 tries with the learned potential OrbMol-v2, refined in PBE0-D3(BJ). Only the potential's own saddle, which lies close by, was followed downhill to both sides.", "check_against_measurements": "This kind of step is unchecked, as the check had no such case. A check on 9 measured activation energies (of β-hydride elimination from alkyls of B, Al and Ga, and of the decay of SiH4, Si2H6 and GeH4) missed its marks, as only 5 gave a saddle in PBE0. With ωB97M-V added for such saddles, 9 of the same cases give one, and ωB97M-V is off by a mean of 10 kJ/mol (6.3%), and most on Si2H6, whose saddle lies under its products. Its changes between like molecules are 83% off, and too few are clear for a verdict.", "from_the_separate_reactants_to_the_saddle_without_tunnelling": {"enthalpy_at_298_K_kJ_per_mol": {"ωB97M-V": 262.2, "PBE0-D3(BJ)": 252.0, "r²SCAN-D4": 245.9, "ωB97M(2)": 262.2}, "agreement": "The 4 values agree on its sign. They span 16 kJ/mol, or 6% of ωB97M-V's.", "its_parts_kJ_per_mol": {"ωB97M-V electronic energy": 278.3, "spin–orbit shift": 0.0, "PBE0-D3(BJ) zero-point energy": -16.1, "heating to 298 K": 0.0}, "PBE0-D3(BJ)_entropy_at_298_K_J_per_mol_K": 1, "ωB97M-V_Gibbs_energy_at_1_bar_kJ_per_mol": {"298 K": 262, "500 K": 262, "700 K": 261}, "D3(BJ)_dispersion's_part_of_PBE0's_value_kJ_per_mol": -1.7}, "saddle_in_PBE0-D3(BJ)": {"imaginary_wavenumber_cm⁻¹": 1074, "breaking": [{"bond": "C–H", "length_Å": 1.69, "order": 0.3}, {"bond": "N–C", "length_Å": 1.551, "order": 0.87}], "forming": [{"bond": "N–H", "length_Å": 1.153, "order": 0.56}], "moving_hydrogen's_intrinsic_charge_e": 0.28, "centre's_intrinsic_charge_e": 1.42, "atoms_Å": "Sn 0.000 0.000 0.000; C 0.430 1.769 -3.643; C 0.320 0.408 -2.972; N -0.626 0.345 -1.875; C -1.977 0.780 -2.158; C -2.684 -0.053 -3.216; H 1.208 1.745 -4.409; H 0.689 2.545 -2.920; H -0.500 2.063 -4.133; H 0.074 -0.343 -3.736; H 1.302 0.130 -2.581; H -1.997 1.834 -2.472; H -2.558 0.744 -1.234; H -2.186 0.023 -4.184; H -3.712 0.291 -3.346; H -2.705 -1.107 -2.933; C 1.444 -2.621 -1.188; C 2.379 -1.834 -0.294; N 1.968 -0.457 -0.088; C 2.907 0.293 0.725; C 4.141 0.741 -0.043; H 1.826 -3.633 -1.328; H 0.448 -2.708 -0.743; H 1.349 -2.158 -2.171; H 3.377 -1.833 -0.747; H 2.485 -2.356 0.671; H 2.412 1.177 1.132; H 3.220 -0.303 1.598; H 4.700 -0.106 -0.442; H 4.813 1.303 0.609; H 3.858 1.381 -0.881; C 0.350 -1.899 2.782; C -1.059 -1.583 2.326; N -1.154 -1.412 0.886; C -2.488 -1.632 0.359; C -3.581 -0.727 0.909; H 0.382 -2.031 3.864; H 1.050 -1.093 2.538; H 0.716 -2.810 2.306; H -1.708 -2.428 2.592; H -1.444 -0.717 2.883; H -2.443 -1.546 -0.730; H -2.760 -2.678 0.565; H -3.726 -0.880 1.979; H -3.337 0.330 0.772; H -4.531 -0.928 0.410; C 1.260 3.368 -0.156; C -0.165 3.057 0.243; N -0.334 1.831 1.041; C 0.132 1.978 2.513; C -1.172 2.213 3.195; H 1.291 4.289 -0.741; H 1.687 2.570 -0.768; H 1.905 3.506 0.713; H -0.587 3.875 0.838; H -0.784 2.958 -0.652; H 0.652 1.058 2.791; H 0.856 2.795 2.548; H -1.297 3.210 3.614; H -1.452 1.452 3.922; H -1.368 1.892 1.548"}}, "rates": {"method": "Transition-state theory for this one path, with no tunnelling or recrossing. It's capped where the step or its reverse would outrun the collisions of hard spheres 5 Å across. It's the forward rate alone, in the high-pressure limit, so a small molecule at a reactor's pressure can be far slower, and a surface far faster. The rates aren't checked against measurements, and an error of 10 kJ/mol changes one 8-fold at 300 °C. The methods share their entropies, whose error can be tenfold too, and isn't in the spread.", "200 °C": {"log10_of_the_rate_per_s": {"ωB97M-V": -15.9, "PBE0-D3(BJ)": -14.8, "r²SCAN-D4": -14.1, "ωB97M(2)": -15.9}, "spread_across_methods_in_powers_of_ten": 1.8, "in_ωB97M-V": {"set_by": "the saddle", "ΔH_kJ_per_mol": 262, "log10_of_the_prefactor_of_exp(−ΔH/RT)_per_s": 13.1}}, "300 °C": {"log10_of_the_rate_per_s": {"ωB97M-V": -10.8, "PBE0-D3(BJ)": -9.8, "r²SCAN-D4": -9.3, "ωB97M(2)": -10.8}, "spread_across_methods_in_powers_of_ten": 1.5, "in_ωB97M-V": {"set_by": "the saddle", "ΔH_kJ_per_mol": 262, "log10_of_the_prefactor_of_exp(−ΔH/RT)_per_s": 13.2}}, "400 °C": {"log10_of_the_rate_per_s": {"ωB97M-V": -7.1, "PBE0-D3(BJ)": -6.4, "r²SCAN-D4": -5.9, "ωB97M(2)": -7.1}, "spread_across_methods_in_powers_of_ten": 1.3, "in_ωB97M-V": {"set_by": "the saddle", "ΔH_kJ_per_mol": 262, "log10_of_the_prefactor_of_exp(−ΔH/RT)_per_s": 13.2}}}, "species": [{"species": "Sn(NEt2)4", "name": "tetrakis(diethylamido)tin", "formula": "C16H40N4Sn", "spin": "singlet", "starts_relaxed": {"by the learned potential": 68, "by DFT, until clearly higher": 2}, "in_PBE0-D3(BJ)": {"bonds_to_the_centre": [{"ligand": "NEt2", "count": 3, "distances_Å": {"Sn–N": 2.021}, "bond_order": 0.8, "relaxed_force_constant_N_per_m": 277, "ligand's_intrinsic_charge_e": -0.36}, {"ligand": "NEt2", "count": 1, "distances_Å": {"Sn–N": 2.047}, "bond_order": 0.76, "relaxed_force_constant_N_per_m": 237, "ligand's_intrinsic_charge_e": -0.35}], "angles_degrees": {"N–Sn–N": [103, 106, 109, 114, 116]}, "centre's_charge_e": {"intrinsic": 1.44, "Bader": 2.17}, "dipole_moment_D": 0.48, "highest_filled_level_eV": -5.66, "orbital_gap_eV": 5.44, "zero_point_energy_kJ_per_mol": 1459.1, "entropy_at_298_K_J_per_mol_K": 787, "strongest_harmonic_infrared_bands_[cm⁻¹,km/mol]": [[1046, 140], [1238, 170], [2948, 169], [3115, 162], [3122, 192]], "atoms_Å": "Sn 0.000 0.000 0.000; C 0.001 1.884 -3.501; C 0.044 0.453 -2.985; N -0.808 0.178 -1.844; C -2.204 0.529 -1.992; C -2.910 -0.237 -3.099; H 0.720 2.011 -4.313; H 0.250 2.595 -2.711; H -0.983 2.149 -3.892; H -0.206 -0.227 -3.812; H 1.071 0.212 -2.700; H -2.340 1.608 -2.164; H -2.714 0.319 -1.048; H -2.491 -0.004 -4.080; H -3.971 0.021 -3.124; H -2.819 -1.314 -2.945; C 1.844 -3.182 -0.256; C 1.970 -1.922 -1.103; N 1.871 -0.664 -0.385; C 2.956 -0.370 0.529; C 4.256 -0.018 -0.179; H 1.939 -4.073 -0.881; H 2.620 -3.235 0.510; H 0.872 -3.213 0.241; H 1.189 -1.937 -1.870; H 2.920 -1.950 -1.653; H 2.656 0.473 1.156; H 3.146 -1.202 1.223; H 4.624 -0.847 -0.787; H 5.033 0.224 0.549; H 4.115 0.843 -0.835; C 0.415 -1.337 2.908; C -0.976 -1.643 2.391; N -1.145 -1.341 0.990; C -2.193 -2.079 0.328; C -3.603 -1.741 0.795; H 0.480 -1.547 3.977; H 0.680 -0.283 2.772; H 1.164 -1.940 2.393; H -1.172 -2.716 2.535; H -1.715 -1.121 3.020; H -2.114 -1.911 -0.749; H -2.027 -3.158 0.478; H -3.732 -1.956 1.857; H -3.823 -0.682 0.643; H -4.343 -2.326 0.244; C 1.825 2.867 -0.292; C 0.456 2.939 0.351; N 0.113 1.733 1.084; C -0.937 1.947 2.064; C -2.298 2.352 1.514; H 2.028 3.777 -0.861; H 1.905 2.023 -0.982; H 2.602 2.750 0.464; H 0.444 3.772 1.067; H -0.288 3.198 -0.419; H -1.057 1.039 2.659; H -0.590 2.723 2.761; H -3.009 2.512 2.328; H -2.702 1.571 0.867; H -2.242 3.275 0.935"}}, {"species": "Sn(NHEt)(NEt2)3", "name": "tris(diethylamido)(ethylamido)tin", "formula": "C14H36N4Sn", "spin": "singlet", "starts_relaxed": {"by the learned potential": 88, "by DFT, until clearly higher": 2}, "in_PBE0-D3(BJ)": {"bonds_to_the_centre": [{"ligand": "NHEt", "count": 1, "distances_Å": {"Sn–N": 2.024}, "bond_order": 0.81, "relaxed_force_constant_N_per_m": 257, "ligand's_intrinsic_charge_e": -0.37}, {"ligand": "NEt2", "count": 1, "distances_Å": {"Sn–N": 2.015}, "bond_order": 0.8, "relaxed_force_constant_N_per_m": 281, "ligand's_intrinsic_charge_e": -0.36}, {"ligand": "NEt2", "count": 2, "distances_Å": {"Sn–N": 2.026}, "bond_order": 0.79, "relaxed_force_constant_N_per_m": 263, "ligand's_intrinsic_charge_e": -0.35}], "angles_degrees": {"N–Sn–N": [102, 103, 104, 111, 118, 120]}, "centre's_charge_e": {"intrinsic": 1.45, "Bader": 2.17}, "dipole_moment_D": 0.97, "highest_filled_level_eV": -5.81, "orbital_gap_eV": 5.53, "zero_point_energy_kJ_per_mol": 1308.7, "entropy_at_298_K_J_per_mol_K": 756, "strongest_harmonic_infrared_bands_[cm⁻¹,km/mol]": [[1044, 137], [1228, 117], [2971, 200], [2990, 135], [3120, 197]], "atoms_Å": "Sn 0.000 0.000 0.000; C 0.171 -1.031 -4.189; C 0.295 -0.078 -3.014; N -0.516 -0.511 -1.889; H 0.476 -2.037 -3.898; H 0.793 -0.705 -5.027; H -0.863 -1.082 -4.539; H 1.338 -0.040 -2.685; H 0.046 0.939 -3.351; H -1.502 -0.455 -2.097; C 2.206 -2.884 0.587; C 2.350 -1.768 -0.440; N 1.964 -0.450 0.025; C 2.843 0.166 0.997; C 4.154 0.648 0.395; H 2.520 -3.842 0.164; H 2.817 -2.699 1.473; H 1.165 -2.976 0.907; H 1.739 -2.014 -1.313; H 3.385 -1.737 -0.801; H 2.322 1.022 1.435; H 3.062 -0.511 1.837; H 4.736 -0.176 -0.023; H 4.770 1.132 1.156; H 3.967 1.365 -0.407; C 0.012 -0.567 3.201; C -1.318 -0.950 2.586; N -1.241 -1.112 1.153; C -2.429 -1.662 0.540; C -3.612 -0.706 0.434; H -0.075 -0.494 4.286; H 0.353 0.407 2.837; H 0.777 -1.307 2.964; H -1.649 -1.907 3.015; H -2.075 -0.209 2.892; H -2.169 -2.030 -0.457; H -2.734 -2.546 1.117; H -3.919 -0.338 1.415; H -3.358 0.162 -0.181; H -4.475 -1.199 -0.022; C 0.080 3.564 -1.339; C 0.772 2.893 -0.160; N -0.035 1.943 0.578; C -1.221 2.469 1.221; C -0.910 3.415 2.371; H 0.773 4.225 -1.865; H -0.771 4.169 -1.019; H -0.286 2.819 -2.049; H 1.661 2.369 -0.523; H 1.148 3.668 0.521; H -1.887 2.980 0.510; H -1.799 1.626 1.608; H -1.833 3.740 2.858; H -0.388 4.310 2.029; H -0.281 2.922 3.114"}}, {"species": "C2H4", "name": "ethylene", "formula": "C2H4", "smiles": "C=C", "spin": "singlet"}], "run_times": ["search over shapes, conformers and spins, with the learned potential OrbMol-v2, 3 runs (6 to 61 atoms): 14 to 2,372 s each on 4 vCPUs (AMD EPYC).", "PBE0-D3(BJ) relaxations and vibrations, in the DFT code, 2 runs (55 to 61 atoms): 934 to 1,316 s each on 32 vCPUs (AMD EPYC, Intel Xeon).", "single points in four functionals, with PBE0's charges and bond orders, in the DFT code, 3 runs (55 to 61 atoms): 273 to 488 s each on 32 vCPUs (AMD EPYC).", "PBE0-D3(BJ) relaxations and vibrations, in the DFT code (6 atoms): 10 s on 4 vCPUs (AMD EPYC).", "single points in four functionals, with PBE0's charges and bond orders, in the DFT code (6 atoms): 17 s on 4 vCPUs (AMD EPYC).", "PBE0 single points without and with spin–orbit coupling, in the DFT code, 2 runs (61 atoms): 45 to 126 s each on 32 vCPUs (AMD EPYC, Intel Xeon).", "PBE0 single points without and with spin–orbit coupling, in the DFT code (55 atoms): 65 s on 16 vCPUs (AMD EPYC).", "PBE0 single points without and with spin–orbit coupling, in the DFT code (6 atoms): 3 s on 4 vCPUs (AMD EPYC).", "search for the saddle point, with the learned potential OrbMol-v2 (61 atoms): 5,763 s on 4 vCPUs (AMD EPYC).", "PBE0-D3(BJ) saddle search and vibrations, in the DFT code (61 atoms): 634 s on 32 vCPUs (AMD EPYC)."]}